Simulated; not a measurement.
{"formula": "CdZnSe2", "space_group": "Pnma", "property": "effective masses", "method": {"name": "r²SCAN+rVV10 without spin–orbit coupling or phonons, as the bare bands' conductivity masses, averaged over each edge's carriers at 300 K", "program": "The DFT code and BoltzTraP2 26.3.1", "known_error": "In our tests against HSE06 with spin–orbit coupling, r²SCAN's mean masses were 8% off for the electrons of 12 semiconductors and 13% off for the holes of nine, which were mostly too light."}, "notes": ["A carrier's mass is the harmonic mean over directions.", "The distance to the next band is the least at one k-point, among the states within 0.1 eV of the edge.", "The remaining notes are on the crystal's structure and ground state.", "The gap in r²SCAN+rVV10 is typically 20 to 30% too narrow, by our tests."], "values": {"electron_mass_mₑ": 0.12, "electron_masses_by_direction_mₑ": {"along b": 0.11, "along c": 0.12, "along a": 0.12}, "electron_density_of_states_mass_mₑ": 0.11, "effective_density_of_conduction_states_at_300_K_per_cm3": 9.5e+17, "conduction_bottom_at": "Γ", "distance_to_the_next_conduction_band_eV": 0.74, "hole_mass_mₑ": 0.67, "hole_masses_by_direction_mₑ": {"along b": 0.27, "along c": 2.2, "along a": 2.7}, "hole_density_of_states_mass_mₑ": 1.3, "effective_density_of_valence_states_at_300_K_per_cm3": 3.8e+19, "valence_top_at": "Γ", "distance_to_the_next_valence_band_eV": 0.0}, "structure": {"cell": {"a": 6.739, "b": 3.949, "c": 14.593}, "sites": [["Cd", "4c", 0.1737, 0.25, 0.0909], ["Zn", "4c", 0.3036, 0.25, 0.8374], ["Se", "4c", 0.163, 0.25, 0.6846], ["Se", "4c", 0.2877, 0.25, 0.4305]], "relaxed_in": "r²SCAN+rVV10", "starting_structure": "a calculated one from the Alexandria database"}, "ground_state": {"method": "r²SCAN+rVV10", "program": "dft", "energy_above_hull_meV_per_atom": 85, "magnetic_order": "none"}, "notes_on_the_results": {"notes": ["The remaining notes are on the crystal's structure and ground state.", "Another structure of this formula, one built by analogy in space group I-42d, lies 81 meV per atom below the crystal."]}, "run_times": {"this_property": ["r²SCAN+rVV10 single point with band energies, 6 runs (16 atoms, 24 k-points): from 10 s (bands at 36 k-points) to 51 s (bands at 320 k-points) on 16 vCPUs (AMD EPYC), summing to 2.9 min.", "BoltzTraP2, band interpolation and Boltzmann transport (16 atoms, 7 bands, 571 irreducible k-points): 11 s on 4 vCPUs (AMD EPYC).", "Together these used 47 vCPU-minutes."]}}